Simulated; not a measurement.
{"formula": "Ge2OF5", "space_group": "C2/m", "property": "electric field gradients and quadrupole couplings", "method": {"name": "r²SCAN", "program": "dft", "known_error": "In our tests on 74 crystals, 83 quadrupole couplings of various elements lay typically 10% from the measured ones, and within 25% four times in five, though small ones can be far off."}, "notes": ["The gradients are for atoms at rest. Vzz is the tensor's principal value of largest size. A coupling is the size of eQVzz/h, for the isotope's tabulated quadrupole moment Q (Stone, IAEA, INDC(NDS)-0833, 2021). A site's number counts its element's sites in the structure's order.", "The remaining notes are on the crystal's structure and ground state.", "The gap of a halide in r²SCAN is typically 25 to 35% too narrow, by our tests."], "caution": "Some of these results are doubtful; see the notes after them.", "structure": {"cell": {"a": 8.509, "b": 6.208, "c": 7.698, "beta": 116.32}, "sites": [["Ge", "2a", 0, 0, 0], ["Ge", "2c", 0, 0, 0.5], ["Ge", "4i", 0.4726, 0, 0.1728], ["O", "4g", 0, 0.3064, 0], ["F", "4i", 0.1076, 0, 0.2548], ["F", "4i", 0.2173, 0, 0.9933], ["F", "4i", 0.3032, 0, 0.6531], ["F", "8j", 0.0838, 0.2977, 0.7024]], "relaxed_in": "r²SCAN", "starting_structure": "a guess, made by putting other elements into another crystal's structure, and relaxing or resizing it with learned potentials"}, "values": {"sites": {"Ge1": {"Vzz_1e21_V_per_m2": 9.09, "asymmetry": 0.8, "isotope": "73Ge", "quadrupole_coupling_size_MHz": 43.1, "highest_NQR_line_MHz": 6.79}, "Ge2": {"Vzz_1e21_V_per_m2": 1.27, "asymmetry": 0.26, "isotope": "73Ge", "quadrupole_coupling_size_MHz": 6.0, "highest_NQR_line_MHz": 0.994}, "Ge3": {"Vzz_1e21_V_per_m2": 7.23, "asymmetry": 0.22, "isotope": "73Ge", "quadrupole_coupling_size_MHz": 34.3, "highest_NQR_line_MHz": 5.69}, "O": {"Vzz_1e21_V_per_m2": -13.5, "asymmetry": 0.19, "Vzz_axis": "at 89° to its shortest bond (to Ge)", "isotope": "17O", "quadrupole_coupling_size_MHz": 8.34, "highest_NQR_line_MHz": 2.49}, "F1": {"Vzz_1e21_V_per_m2": 16.6, "asymmetry": 0.16}, "F2": {"Vzz_1e21_V_per_m2": 16.9, "asymmetry": 0.23}, "F3": {"Vzz_1e21_V_per_m2": 17.0, "asymmetry": 0.0}, "F4": {"Vzz_1e21_V_per_m2": 17.0, "asymmetry": 0.09}}}, "ground_state": {"method": "r²SCAN", "program": "dft", "energy_above_hull_meV_per_atom": 0, "magnetic_order": "none"}, "notes_on_the_results": {"notes": ["By Löwdin's projections, O's p orbital along the axis of Vzz holds 1.89 electrons, and the two across it 1.58 each on average. These counts move charge from anions to cations, so they compare only between sites with like neighbours, and to about 0.03 electron. In our tests such counts followed large changes of a gradient, but not always those of about 10%.", "Where the asymmetry is near 1, Vzz's sign and axis say little."]}, "run_times": {"this_property": ["r²SCAN single point with electric field gradients (16 atoms, 245 k-points): 6 s on 16 vCPUs (AMD EPYC).", "r²SCAN single point (16 atoms, 245 k-points): 8 s on 16 vCPUs (AMD EPYC).", "Together these used 3.7 vCPU-minutes."]}}